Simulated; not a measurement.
{"formula": "K2CO3", "space_group": "C2/c", "property": "point defect", "of": {"defect": "Cl on O's site", "site": ["O", "8f", 0.1719, 0.3959, 0.6872]}, "method": {"name": "HSE06 supercell at one k-point, with the atoms held where r²SCAN left them after a search in PBEsol, and corrected for its size", "program": "VASP 6.6.1, with our DFT code for the band gap and the permittivities, and pydefect 0.10.1 for the correction"}, "notes": ["Charges from +1 to −1 were calculated, in a supercell of 60 atoms whose images lie 9.5 Å apart. There, at one mean-value k-point, away from Γ, VASP relaxed twelve defect structures with PBEsol, and then, with r²SCAN, the best at each charge that the defect held. A relaxation stops, often at its first step in the second functional, once it is predicted to gain under 4 meV more in the first or 8 meV in the second, and that gain is counted. One that runs out of steps may have up to 50 meV left. The size correction (after Kumagai and Oba) uses a static permittivity of 5.9 to 7.9 by axis. Of two sites it is on the one that is lowest at a charge of +1, by 0.05 eV in PBEsol. Its other charges were started only there, and on another site its levels may differ.", "Only the nearest neighbours are listed, so longer bonds may be left out.", "The remaining notes are on the crystal's structure and ground state.", "The gap in r²SCAN is typically 20 to 30% too narrow, by our tests."], "caution": "Some of these results are doubtful; see the notes after them.", "values": {"host_band_gap_eV": 5.79, "stable_charges": [1, 0, -1], "transition_levels": [{"charges": "+1/0", "above_valence_band_eV": 2.95, "below_conduction_band_eV": 2.84}, {"charges": "0/-1", "above_valence_band_eV": 3.57, "below_conduction_band_eV": 2.22}]}, "structure": {"cell": {"a": 5.592, "b": 10.033, "c": 6.752, "beta": 100.83}, "sites": [["K", "4a", 0, 0, 0], ["K", "4e", 0, 0.3344, 0.25], ["C", "4e", 0, 0.6681, 0.25], ["O", "4e", 0, 0.7969, 0.25], ["O", "8f", 0.1719, 0.3959, 0.6872]], "relaxed_in": "r²SCAN", "starting_structure": "a calculated one from the Materials Project"}, "ground_state": {"method": "r²SCAN", "program": "our DFT code", "energy_above_hull_meV_per_atom": 0, "magnetic_order": "none"}, "notes_on_the_results": {"notes": ["VASP then ran HSE06 on three of the defect's structures and on the perfect cell, with the atoms held. Those are the states that were stable in r²SCAN or might become so, and the hybrid hasn't tested any other charge. The valence-band top is the perfect cell's highest level, moved by r²SCAN's step from its k-point to the true top, and the gap of 5.8 eV is HSE06's by our DFT code.", "As the Fermi level rises through the gap, the defect's charge goes from +1 to 0, then −1. (+1/0) lies 2.95 eV above the valence-band top and 2.84 eV below the conduction-band bottom. (0/−1) lies 3.57 eV above the valence-band top and 2.22 eV below the conduction-band bottom.", "Counting from the valence-band top, the study from r²SCAN's energies, in the same gap, has (+1/0) at 2.71 eV; (0/−1) at 3.51 eV.", "At a charge of +1, it has 1 C at 1.88 Å, where O had 1 C at 1.29 Å, and lies 0.3 Å off the site. At a charge of 0, with one unpaired electron and 90% of the atoms' spin on one C and two O, it has 2 C at 2.55 to 3.30 Å, 6 K at 2.79 to 3.43 Å and 2 O at 2.95 to 2.99 Å, where O had 1 C at 1.29 Å, 2 O at 2.24 Å and 5 K at 2.63 to 2.99 Å, and lies 0.8 Å off the site, and one C atom has moved 0.8 Å away from the defect's site. At a charge of −1, it has 6 K at 2.77 to 3.38 Å, 2 C at 2.85 to 3.15 Å and 4 O at 3.06 to 3.33 Å, where O had 1 C at 1.29 Å, 2 O at 2.24 Å and 5 K at 2.63 to 2.99 Å, and lies 1.0 Å off the site, and one C atom has moved 0.9 Å away from the defect's site.", "HSE06 often makes so wide a gap too narrow, by a few tenths of an eV or, in the widest, by over 2 eV, so levels may lie further from one edge or both than is given, and one just inside the true gap may be missed.", "Another form of this crystal is 2 meV per atom lower, so this one may be unstable to a distortion that this supercell can't hold."], "on_the_method": {"known_error": "Twenty donors' levels were 0.13 eV from measured ones on average, but the eight deeper than 0.1 eV were 0.3 off and the worst 1.2."}}, "run_times": {"this_property": ["Our DFT code, r²SCAN single point (12 atoms, 48 k-points): 5 s on 4 vCPUs (AMD EPYC).", "Our DFT code, HSE06 single point with band energies (12 atoms, 30 k-points, bands at 1 k-point): 27 s on 16 vCPUs (AMD EPYC).", "Our DFT code, r²SCAN single point with band energies (12 atoms, 108 k-points, bands at 4 k-points): 6 s on 4 vCPUs (AMD EPYC).", "Our DFT code, r²SCAN DFPT Γ-point phonons, permittivity and Born charges with their ground state (12 atoms, 48 k-points, further k-points of its own for the field's response): 20 s on 16 vCPUs (AMD EPYC).", "pydefect, finite-size charge corrections, 13 runs: 2 to 3 s each on 4 vCPUs, summing to 32 s.", "Its runs, timed or not, include those on the perfect crystal, and the semilocal search for the defect's structures."]}}